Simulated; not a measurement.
{"formula": "MnO", "space_group": "Fm-3m", "property": "surface energy and band edges", "of": {"face": "(2 1 0)", "termination": "MnO, with MnO at 1.00 Å beneath it as cut"}, "method": {"name": "r²SCAN+U (U = 1.7 eV on Mn) on a slab, with HSE06 for the band edges that are marked so", "program": "dft", "known_error": "Magnets with a gap are untested, and on ten faces of other crystals ionisation energies were on average 0.8 eV too low in r²SCAN and 0.4 eV off in HSE06, and up to 1.7 and 1.1 too low. No slab in those tests had a U."}, "notes": ["The slab was started in the crystal's magnetic order, and no other was tried at the face.", "The band edges are the crystal's own, and leave out the face's states in the gap.", "The moments are sizes, for each element's outermost atoms, however deep those lie. Each is within a sphere whose radius is about 0.4 of its atom's shortest bond, so a change in that bond at the face changes the value by that alone.", "The cut breaks 27.4 Mn–O (2.22 Å) bonds per nm², for the two new faces together.", "With a U, the d or f electrons at a face may have several states, and no other was sought.", "The slab is bare and stoichiometric. A learned potential (PET-OMat) chose its cut and starting positions, from which r²SCAN+U relaxed it, with its middle held. A reconstruction may have been missed.", "The remaining notes are on the crystal's structure and ground state.", "In our tests on oxides of divalent Mn or Ni, the gap in r²SCAN with a U was mostly too narrow, by up to 1.8 eV.", "r²SCAN+U can choose the wrong magnetic order, or give one to a crystal that really has none."], "caution": "The crystal's structure or ground state is in some doubt; see the notes after the results.", "structure": {"cell": {"a": 4.442}, "sites": [["Mn", "4a", 0, 0, 0], ["O", "4b", 0.5, 0.5, 0.5]], "relaxed_in": "r²SCAN+U (U = 1.7 eV on Mn)", "starting_structure": "a measured one from the Crystallography Open Database", "slab": {"atoms": 68, "thickness_A": 17.0, "surface_cell": {"a": 5.38, "b": 8.37, "gamma": 77.2}}}, "values": {"surface_energy_J_per_m2": 1.2, "ionisation_energy_eV": 4.38, "electron_affinity_eV": 2.29, "ionisation_energy_hse06_eV": 4.8, "electron_affinity_hse06_eV": 1.9, "gap_at_face_eV": 1.44, "filled_surface_states_above_valence_top_eV": 0.25, "empty_surface_states_below_conduction_bottom_eV": 0.4, "tensile_surface_stress_averaged_over_directions_N_per_m": 1.8, "outer_atoms_move_out_from_slab_middle_A": {"O": -0.08, "Mn": -0.11}, "moment_within_spheres_of_topmost_atoms_μB": {"Mn": 4.03}, "their_moment_within_spheres_in_the_crystal_μB": {"Mn": 4.25}}, "ground_state": {"method": "r²SCAN+U", "program": "dft", "energy_above_hull_meV_per_atom": 0, "magnetic_order": "antiferromagnetic"}, "notes_on_the_results": {"notes": ["The remaining notes are on the crystal's structure and ground state.", "The lowest calculated mixture of competing phases rests on the fitted energy of Mn, with which that metal's compounds are usually off by 0.1 eV for each of its atoms, and seldom by over 0.3. Alloys and other metal-rich compounds of Mn are left out in r²SCAN+U, and one of them might lower the mixture.", "In its magnetic order, a distortion strains the crystal by up to 1.4%, which is averaged out in the structure that is given."]}, "run_times": {"this_property": ["The learned potential PET-OMat, first guess at the structure, which DFT may not use (4 atoms): 9 s on 4 vCPUs (AMD EPYC).", "The learned potential PET-OMat, screening and relaxations of candidate slabs, 3 runs (at most 96 atoms): from 17 s to 40 s (both of those: 1 face) on 16 vCPUs, summing to 95 s.", "r²SCAN+U relaxation in a fixed cell, 6 runs (spin-polarised, cell with vacuum): from 11 s (24 atoms, 18 k-points, 4 steps) to 39 s (68 atoms, 6 k-points, 5 steps) on 16 vCPUs (AMD EPYC), summing to 2.4 min.", "r²SCAN+U single point, 7 runs (spin-polarised, cell with vacuum): from 14 s (44 atoms, 6 k-points) to 41 s (44 atoms, 36 k-points) on 16 vCPUs (AMD EPYC), summing to 2.9 min.", "r²SCAN+U single point, 5 runs (spin-polarised): from 7 s (4 atoms, 308 k-points) to 38 s (28 atoms, 9 k-points, cell with vacuum) on 4 vCPUs (AMD EPYC), summing to 86 s.", "r²SCAN+U single point with band energies, 3 runs (spin-polarised, cell with vacuum): from 45 s (36 atoms, 28 k-points, bands at 28 k-points) to 2.2 min (68 atoms, 12 k-points, bands at 29 k-points) on 16 vCPUs (AMD EPYC), summing to 4.9 min.", "r²SCAN+U single point with band energies (4 atoms, 196 k-points, bands at 1 k-point, spin-polarised): 6 s on 4 vCPUs (AMD EPYC).", "HSE06 single point with band energies (4 atoms, 196 k-points, bands at 3 k-points, spin-polarised): 12 s on 16 vCPUs (AMD EPYC).", "HSE06 single point, 3 runs (spin-polarised, cell with vacuum): from 5.3 min (28 atoms, 9 k-points) to 36 min (44 atoms, 6 k-points) on 16 vCPUs (AMD EPYC), summing to 48 min.", "Together these used 16 vCPU-hours.", "These runs were for 3 cuts of its faces together."]}}